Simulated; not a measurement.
{"formula": "NaPO3", "space_group": "P-1", "property": "point defect", "of": {"defect": "Li on Na's site", "site": ["Na", "2i", 0.4215, 0.7434, 0.7017]}, "method": {"name": "r²SCAN supercell at one k-point, searched from several starting structures in PBEsol, corrected for its size, and set against HSE06's band edges", "program": "VASP 6.6.1, with our DFT code for the band edges and the permittivity, and pydefect 0.10.1 for the correction"}, "notes": ["O₂ is taken as no richer than at 1000 K and 1 bar, and all else is at 0 K.", "An electron that might trap itself beside it wasn't sought. Only the nearest neighbours are listed, so longer bonds may be left out. HSE06 often makes so wide a gap too narrow, by a few tenths of an eV or, in the widest, by over 2 eV, so levels may lie further from one edge or both than is given, and one just inside the true gap may be missed. The edges' error also passes into the formation energies of charged states, and of those with a shallow or localised carrier.", "The remaining notes are on the crystal's structure and ground state.", "The gap in r²SCAN is typically 20 to 30% too narrow, by our tests."], "caution": "Some of these results are doubtful; see the notes after them.", "values": {"host_band_gap_eV": 7.2, "stable_charges": [0], "transition_levels": [], "formation_energy_with_fermi_level_at_valence_band_top_eV": {"0": 0.2}, "formation_energy_with_fermi_level_in_mid_gap_eV": 0.2, "growth_for_these_energies": {"favours_the_defect": "most", "chemical_potentials_from_elements_at_0_K_eV": {"Li": -2.65, "Na": -2.4}, "in_equilibrium_with": ["solid LiPO₃ from the Materials Project"]}}, "structure": {"cell": {"a": 7.017, "b": 7.066, "c": 7.832, "alpha": 93.61, "beta": 103.12, "gamma": 90.01}, "sites": [["Na", "2i", 0.0551, 0.2516, 0.2799], ["Na", "2i", 0.256, 0.4769, 0.0148], ["Na", "2i", 0.4215, 0.7434, 0.7017], ["P", "2i", 0.0405, 0.7369, 0.3187], ["P", "2i", 0.2806, 0.9461, 0.1162], ["P", "2i", 0.3792, 0.2644, 0.6784], ["O", "2i", 0.0431, 0.5623, 0.2016], ["O", "2i", 0.1271, 0.7334, 0.5099], ["O", "2i", 0.132, 0.9133, 0.2424], ["O", "2i", 0.1772, 0.1839, 0.7105], ["O", "2i", 0.2424, 0.8062, 0.962], ["O", "2i", 0.2755, 0.1541, 0.0956], ["O", "2i", 0.3658, 0.2694, 0.4873], ["O", "2i", 0.4415, 0.4381, 0.7968], ["O", "2i", 0.4893, 0.9124, 0.247]], "relaxed_in": "r²SCAN", "starting_structure": "a calculated one from the Materials Project"}, "ground_state": {"method": "r²SCAN", "program": "our DFT code", "energy_above_hull_meV_per_atom": 0, "magnetic_order": "none"}, "notes_on_the_results": {"notes": ["Charges from +2 to −2 were calculated, in a supercell of 90 atoms whose images lie 10.0 Å apart. There, at one mean-value k-point, away from Γ, VASP relaxed 17 defect structures with PBEsol, and then, with r²SCAN, the best at each charge that the defect held. A relaxation stops, often at its first step in the second functional, once it is predicted to gain under 4 meV more in the first or 8 meV in the second, and that gain is counted. One that runs out of steps may have up to 50 meV left. The size correction (after Kumagai and Oba) uses a static permittivity of 4.6 to 5.8 by axis. Of three sites it is on the one that is lowest at a charge of 0, by 0.04 and 0.06 eV in PBEsol. Its other charges were started only there, and on another site its levels may differ.", "Aligned by the mean electrostatic potential, HSE06's valence-band top lies 0.85 eV below r²SCAN's, and its conduction-band bottom 0.33 eV above r²SCAN's, whose gap is 6.02 eV with the supercell's settings. Unless it is said below, a deep level stays put while those edges move, so its depth changes by that edge's shift.", "At a charge of 0, it has 4 O at 1.96 to 2.50 Å, where Na had 6 O at 2.26 to 2.64 Å (of which 2 O are now 2.77 to 3.12 Å away), and lies 0.4 Å off the site. At a charge of +1 the defect has the localised hole. 69% of its orbital is on one O, with 26% on another O nearby. The first O's bond to P, of 1.48 Å, lengthens by 0.06 Å, and its 2 bonds to Na, of 2.34 to 2.40 Å, lengthen by between 0.21 and 0.33 Å. The O moves 0.21 Å relative to those neighbours.", "The following capture's numbers are only for information, and aren't settled, since the energy of one of its two charges isn't. At a charge of +1 the defect can capture an electron from the conduction-band bottom, which frees 5.88 eV. The atoms then move, by 2.7 amu^½ Å in mass-weighted distance, and give 1.64 eV to phonons, so the emission peaks at 4.24 eV. Of that relaxation, 0.43 eV is the correction for the cell's size, mostly for the ions' polarisation beyond it. The motion and its forces are only those within the cell. By the forces that set off that motion, the phonons' mean energy is 84 meV, and so the Huang–Rhys factor is 20. That makes the band 0.87 eV wide at half its height in the cold, and 0.91 eV at 300 K. The two states' parabolas cross 2.7 eV up, which is the classical barrier to capture without light. Any error in HSE06's gap passes into these energies.", "A hole traps itself beside it by 1.32 eV, and in the perfect crystal by 1.30 eV, so the defect hardly binds it, and the energy and levels at a charge of +1 aren't counted.", "These numbers aren't settled, and are only for information. With the Fermi level at the valence-band top, the formation energy came out at −1.12 eV at a charge of +1. A localised carrier's energy is from an orbital of the distorted cell without it, and moves with its band edge from r²SCAN to HSE06. Counted from the valence-band top, the runs put the level (+1/0) at 1.32 eV."], "on_the_method": {"known_error": "This sort of defect wasn't checked systematically, but donors' levels deeper than 0.1 eV were 0.4 eV from measured ones on average, and anion vacancies' 0.6 eV; formation energies were 0.5 eV off for Schottky and Frenkel pairs, nearly all in halides, and a like calculation of neutral oxygen vacancies was 0.8 eV off."}}, "run_times": {"this_property": ["Our DFT code, r²SCAN single point (30 atoms, 24 k-points): 26 s on 4 vCPUs (Intel Xeon Platinum 8259CL).", "Our DFT code, HSE06 single point with band energies (30 atoms, 18 k-points, bands at 1 k-point): 1.8 min on 16 vCPUs (AMD EPYC).", "Our DFT code, r²SCAN single point with band energies (30 atoms, 48 k-points, bands at 4 k-points): 10 s on 16 vCPUs (AMD EPYC).", "Our DFT code, r²SCAN DFPT Γ-point phonons, permittivity and Born charges with their ground state (30 atoms, 24 k-points, further k-points of its own for the field's response): 53 s on 16 vCPUs (AMD EPYC).", "pydefect, finite-size charge corrections, 20 runs: 3 to 7 s each on 4 vCPUs (AMD EPYC), summing to 74 s.", "Its runs, timed or not, include those on the perfect crystal, and any on an element, but not those behind its hull of competing phases."]}}